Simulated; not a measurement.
{"formula": "LiPdPb", "space_group": "P6_3/mmc", "property": "orbital make-up of the electronic states", "method": {"name": "r²SCAN, with Löwdin's projections of the states", "program": "our DFT code", "known_error": "In our tests on 61 crystals, our DFT code and VASP agreed within 0.05 eV on a centre and 1 point on a share nine times in ten, but another choice of orbitals often changes a share by 10 to 60% of itself, and typically moves a centre by 0.1 eV, or by 0.3 for an early metal's d and 0.7 for a metal's p."}, "notes": ["Our DFT code projects the states on free atoms' orbitals, made orthogonal by Löwdin's method, and our own script averages over energy, so counts and shares are approximate.", "A shell's centre is the mean energy of the middle 80% of its filled states, over all its element's atoms, and its marks are the means around their 10% and 90% points. Its count includes its share of the bonds, so a formally empty shell has one too.", "Energies are from the Fermi level, and states are counted down to −12 eV, or −17 for Pb 6s and Pb 6p. A shell may have gaps between its marks, so its centre is a mean and needn't be a level. Weight in a distant band can pull a mark far out, and the centre too.", "Densities of states are of both spins, and are converged to about 5%, except beside narrow peaks and in dips. Those at the Fermi level are averaged over about 0.1 eV, so beside a steep edge they take in its tail.", "The rest of the states lies in shells that aren't named, such as most elements' outer s, or in no orbital, as between the atoms. Most metals' empty p shells aren't projected on, so their neighbours' counts and shares take in part of that weight.", "These states are calculated without spin–orbit coupling, which would split Pb 6p."], "values": {"filled_shells": {"Pd 4d": {"electrons_per_atom": 9.4, "centre_eV": -3.01, "lower_mark_eV": -4.0, "upper_mark_eV": -1.8}, "Pb 6s": {"electrons_per_atom": 1.6, "centre_eV": -8.89, "lower_mark_eV": -10.0, "upper_mark_eV": -3.5}, "Pb 6p": {"electrons_per_atom": 2.8, "centre_eV": -2.76, "lower_mark_eV": -4.6, "upper_mark_eV": -0.5}}, "states_at_the_fermi_level_per_eV_per_atom": 0.33, "mean_states_per_eV_per_atom_in_ranges_from_the_fermi_level": {"−1.5 to 0 eV": 0.41, "−0.3 to 0 eV": 0.35, "0 to 0.3 eV": 0.32, "0 to 1.5 eV": 0.28}, "shares_at_the_fermi_level_percent": {"Pb 6p": 56, "Pd 4d": 23, "Pb 6s": 8, "the rest": 13}, "states_at_the_fermi_level_per_eV_per_atom_of_its_element": {"Pd 4d": 0.22, "Pb 6s": 0.077, "Pb 6p": 0.55}}, "structure": {"cell": {"a": 4.738, "c": 5.793}, "sites": [["Li", "2a", 0, 0, 0], ["Pd", "2c", "1/3", "2/3", 0.25], ["Pb", "2d", "1/3", "2/3", 0.75]], "relaxed_in": "r²SCAN", "starting_structure": "a calculated one from the Alexandria database"}, "ground_state": {"method": "r²SCAN", "program": "our DFT code", "energy_above_hull_meV_per_atom": 20, "magnetic_order": "none"}, "notes_on_the_results": {"notes": ["Within 1.5 eV of the Fermi level the density of states, per eV and atom and averaged over about 0.1 eV, is highest (0.50) at the lower end of that range. Within 1.5 eV of the Fermi level it is lowest (0.25) at +1.10 eV.", "The remaining notes are on the crystal's structure and ground state.", "The crystal lies 20 meV per atom above another structure of this formula, one from our own calculations in space group Cmcm."]}, "run_times": {"this_property": ["Our DFT code, r²SCAN single point with density of states (6 atoms, 486 k-points, 3,072-point k-mesh for the density of states): 30 s on 4 vCPUs (Intel Xeon)."]}}